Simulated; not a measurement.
{"material": "amorphous SiO₂/largely crystalline HfO₂ with an oxide layer of 75% Na and 25% Sn", "family": "dipole layers between amorphous silica and largely crystalline hafnia", "design": {"dopant": "Sn", "codopant": "Na", "share": 75}, "added_cations_1e14_per_cm2": {"Na": 5.44, "Sn": 1.81}, "method": "Learned potentials made this structure. NEP89 quenched the two films, and PET-MAD relaxed them, and then, with every mass set to 25 u, melted the middle of the stack at 5000 K, held it at 3200 K for 4.5 ps, cooled it to 1400 K in 9 ps and then to 100 K, and relaxed it. r²SCAN at 500 eV (PAW, Γ point, dipole correction) then relaxed it for up to 12 steps, towards 0.12 eV/Å. Atoms tagged 0 stayed where the potentials put them, and those tagged 2 moved as one body. The undoped stacks' and crystalline oxides' values were calculated beforehand in the DFT code, with the same PAW files. A threshold shift is the vacuum step of a blank, which is the same stack with a layer of HfO₂, less this stack's.", "check_against_measurements": "This method missed its check: for six elements, differences between mean shifts were 0.32 V off, where 0.25 was allowed and predicting no change gives 0.44. That supports a large change's direction, and not its size. The other quantities are unchecked. No measured shift was compared for Na. No measured shift was compared for Sn.", "limits": "There is no silicon channel, gate metal or fixed charge, and the layer was put at the interface by hand. The potentials have no explicit long-range electrostatics. PET-MAD's energies favour large dipoles more than r²SCAN's do, so it probably exaggerates differences between layers. The slab's free faces can set its gap. The melt's height is fixed by an assumed volume for each oxide, which the added thickness mostly repeats.", "note": "This is one small glass. Its step scatters from glass to glass by 0.6 to 1.2 V, depending on the layer, so only the mean of many is a prediction. A state's shares are as the DFT code divides it among the atoms, and another division would give other shares.", "zero_of_the_shifts": "The blank only adds HfO₂ to HfO₂, which should shift nothing, yet its vacuum step lies 0.26 ± 0.05 V from that of the stack with no layer, for an unknown cause. So the zero of these shifts is unsure by about that much, and those from the blank were mostly more negative than the measured ones.", "threshold_shift_of_all_cells_V": {"mean": -1.238, "standard_error": 0.077, "cells": 121, "mean_from_the_stack_with_no_layer": -0.966}, "r2SCAN": {"vacuum_step_hafnia_less_silica_eV": -0.055, "slab_gap_eV": 3.136, "highest_filled_state_shares": {"O": 0.94, "Si": 0.03, "Hf": 0.0, "Na": 0.03, "Sn": 0.0}, "lowest_empty_state_shares": {"O": 0.58, "Si": 0.02, "Hf": 0.12, "Na": 0.04, "Sn": 0.24}, "threshold_shift_V": -1.048, "largest_force_left_eV_per_angstrom": 0.084, "dopants": {"Na": {"effective_coordination_number": 3.92, "oxygen_bond_angstrom": 2.405, "share_of_its_oxygens_on_Si": 0.41, "share_of_its_oxygens_on_Hf": 0.63}, "Sn": {"effective_coordination_number": 4.76, "oxygen_bond_angstrom": 2.021, "share_of_its_oxygens_on_Si": 0.33, "share_of_its_oxygens_on_Hf": 0.67}}, "Si_O_Si_bridges": 43, "oxygens_on_one_Si": 10, "O_O_bonds": 0}, "structure_from_the_learned_potentials": {"cell_angstrom": [10.5, 10.5, 28.0], "elements": "O Si O Si O O Si Si O Si O Si O O O O Si O O O O Si Si O O O Si O O O O O Si O O O O Si O O O O Si O O Si Si Si O O O Si O O Si O O O O O O Si Si O O O O O Si Si Si Si O O O O O Hf O Hf O Hf O O O O Hf O O O Hf O O O Hf Hf O O O O O Hf O O O Hf O O O O O Hf Hf Hf Hf Hf Hf O O Hf O O O O Hf Hf O Hf O O Hf O Hf O O O O Hf Hf Hf O O O O O O Na O Na Sn Na O Na Na Na Sn O O O", "tags": "110001111000001110101000011001101010100010010100000011001001111111111100121211121111221212211211111221221222122112122122212212122222111122121211111111111111111", "positions_angstrom": [[3.016, 2.893, 15.316], [6.548, 0.976, 10.495], [5.775, 4.204, 5.392], [0.482, 7.724, 6.035], [7.397, 4.171, 7.402], [3.06, 4.028, 9.903], [5.213, 10.127, 13.037], [10.474, 0.338, 10.915], [7.817, 3.508, 12.332], [7.151, 4.893, 5.955], [1.87, 5.605, 8.27], [2.647, 4.184, 8.281], [4.549, 8.046, 6.293], [10.038, 4.964, 7.267], [6.613, 2.272, 9.416], [7.114, 5.387, 10.397], [6.449, 6.655, 9.662], [0.224, 9.252, 5.491], [7.733, 7.637, 9.442], [6.677, 8.81, 7.406], [5.551, 0.485, 11.684], [1.114, 0.074, 5.943], [10.056, 5.0, 5.635], [2.691, 8.866, 8.196], [0.391, 0.531, 7.312], [1.131, 4.911, 11.742], [3.691, 4.5, 11.365], [0.072, 7.45, 7.611], [1.223, 1.496, 5.162], [10.24, 6.063, 9.786], [9.514, 3.667, 10.526], [8.544, 4.627, 5.131], [2.831, 9.782, 9.623], [0.797, 4.043, 5.155], [3.189, 3.708, 12.71], [3.434, 2.932, 5.446], [6.72, 10.178, 9.537], [5.918, 7.465, 6.924], [4.088, 4.281, 7.545], [10.306, 6.548, 5.153], [5.282, 4.12, 11.456], [8.363, 1.619, 7.497], [0.286, 5.98, 8.291], [9.427, 5.818, 12.309], [2.669, 10.062, 5.997], [6.76, 4.687, 11.867], [9.507, 0.617, 8.119], [7.537, 9.067, 8.752], [5.611, 6.534, 8.216], [2.092, 7.518, 5.983], [8.942, 9.605, 8.224], [4.738, 3.371, 6.349], [7.895, 1.265, 11.304], [9.834, 1.123, 9.59], [7.131, 2.637, 7.886], [1.788, 3.089, 7.409], [8.026, 7.427, 15.436], [5.706, 2.26, 7.119], [6.842, 6.506, 5.987], [6.747, 5.778, 13.063], [2.97, 8.435, 10.62], [8.902, 2.503, 11.531], [4.116, 7.673, 11.452], [5.496, 7.505, 10.639], [0.252, 9.406, 16.24], [1.456, 10.416, 10.279], [4.319, 0.572, 13.986], [3.981, 0.308, 9.426], [3.524, 4.047, 14.256], [10.137, 5.057, 11.07], [1.808, 2.898, 5.771], [3.081, 8.616, 6.631], [9.79, 9.515, 11.419], [1.911, 9.043, 22.865], [8.376, 2.611, 18.41], [5.411, 9.041, 22.861], [6.306, 1.473, 16.463], [10.435, 2.388, 18.961], [0.172, 4.061, 17.8], [3.662, 2.643, 22.427], [1.83, 2.797, 19.417], [3.755, 6.424, 18.669], [6.511, 9.644, 13.931], [0.738, 6.176, 16.676], [3.664, 4.113, 21.036], [7.164, 4.112, 21.045], [6.487, 5.703, 15.062], [1.92, 6.6, 22.81], [1.908, 5.723, 19.323], [0.161, 4.116, 21.048], [7.161, 2.639, 22.432], [9.006, 0.123, 19.2], [5.443, 0.034, 19.229], [8.911, 6.599, 22.816], [3.81, 9.532, 18.318], [0.145, 9.83, 18.18], [7.265, 4.697, 16.617], [3.531, 1.301, 17.648], [4.998, 7.989, 18.803], [1.915, 3.791, 22.857], [7.165, 1.386, 20.846], [3.692, 2.83, 18.904], [3.67, 6.641, 20.851], [0.154, 1.39, 20.85], [3.336, 4.446, 17.611], [5.414, 5.23, 21.333], [0.159, 9.361, 21.051], [7.164, 6.639, 20.854], [5.388, 7.161, 15.715], [3.66, 9.361, 21.044], [8.909, 3.79, 22.865], [7.09, 4.222, 18.536], [1.594, 4.282, 16.389], [3.663, 7.892, 22.438], [0.063, 6.037, 18.657], [0.161, 7.894, 22.445], [8.911, 5.231, 21.341], [1.907, 10.028, 19.16], [5.413, 1.347, 22.797], [7.162, 7.891, 22.441], [3.66, 1.386, 20.845], [5.785, 2.692, 18.791], [7.164, 9.358, 21.047], [5.413, 6.597, 22.811], [7.052, 0.931, 18.377], [0.16, 2.643, 22.435], [7.37, 9.67, 17.313], [5.412, 10.475, 21.328], [0.164, 6.642, 20.859], [8.909, 9.042, 22.869], [1.91, 10.478, 21.334], [5.409, 3.789, 22.858], [6.417, 8.908, 15.799], [2.783, 7.86, 17.667], [9.78, 7.822, 18.121], [8.789, 5.258, 19.244], [1.91, 1.351, 22.802], [8.91, 10.478, 21.335], [4.474, 1.284, 15.855], [1.914, 5.232, 21.335], [4.563, 9.756, 16.384], [8.908, 1.348, 22.808], [2.499, 5.315, 14.661], [5.44, 5.275, 19.21], [3.594, 6.14, 11.706], [4.438, 8.668, 12.714], [8.574, 8.077, 12.654], [10.248, 1.646, 11.981], [8.928, 2.953, 16.036], [0.574, 5.44, 13.605], [0.708, 7.988, 10.806], [5.044, 4.369, 14.648], [3.025, 7.731, 15.363], [7.297, 8.067, 19.054], [5.101, 0.165, 7.624], [9.984, 7.652, 15.936], [0.355, 7.318, 14.155], [0.306, 1.228, 17.51], [0.153, 4.038, 14.919]]}, "structure_after_r2SCAN": {"cell_angstrom": [10.5, 10.5, 28.0], "elements": "O Si O Si O O Si Si O Si O Si O O O O Si O O O O Si Si O O O Si O O O O O Si O O O O Si O O O O Si O O Si Si Si O O O Si O O Si O O O O O O Si Si O O O O O Si Si Si Si O O O O O Hf O Hf O Hf O O O O Hf O O O Hf O O O Hf Hf O O O O O Hf O O O Hf O O O O O Hf Hf Hf Hf Hf Hf O O Hf O O O O Hf Hf O Hf O O Hf O Hf O O O O Hf Hf Hf O O O O O O Na O Na Sn Na O Na Na Na Sn O O O", "tags": "110001111000001110101000011001101010100010010100000011001001111111111100121211121111221212211211111221221222122112122122212212122222111122121211111111111111111", "positions_angstrom": [[2.542, 2.87, 15.163], [6.504, 0.977, 10.469], [5.775, 4.204, 5.392], [0.482, 7.724, 6.035], [7.397, 4.171, 7.402], [3.001, 3.992, 9.886], [5.009, 10.184, 12.935], [10.446, 0.338, 10.916], [7.723, 3.451, 12.307], [7.151, 4.893, 5.955], [1.87, 5.605, 8.27], [2.647, 4.184, 8.281], [4.549, 8.046, 6.293], [10.038, 4.964, 7.267], [6.602, 2.28, 9.409], [6.97, 5.342, 10.38], [6.403, 6.662, 9.672], [0.224, 9.252, 5.491], [7.693, 7.643, 9.473], [6.677, 8.81, 7.406], [5.456, 0.524, 11.612], [1.114, 0.074, 5.943], [10.056, 5.0, 5.635], [2.691, 8.866, 8.196], [0.391, 0.531, 7.312], [0.881, 5.031, 11.748], [3.626, 4.454, 11.345], [0.072, 7.45, 7.611], [1.223, 1.496, 5.162], [10.129, 6.066, 9.725], [9.391, 3.636, 10.47], [8.544, 4.627, 5.131], [2.776, 9.764, 9.628], [0.797, 4.043, 5.155], [2.944, 3.709, 12.613], [3.434, 2.932, 5.446], [6.698, 10.187, 9.503], [5.918, 7.465, 6.924], [4.088, 4.281, 7.545], [10.306, 6.548, 5.153], [5.186, 3.994, 11.466], [8.363, 1.619, 7.497], [0.286, 5.98, 8.291], [9.084, 5.812, 12.149], [2.669, 10.062, 5.997], [6.651, 4.621, 11.851], [9.507, 0.617, 8.119], [7.537, 9.067, 8.752], [5.611, 6.534, 8.216], [2.092, 7.518, 5.983], [8.942, 9.605, 8.224], [4.738, 3.371, 6.349], [7.856, 1.216, 11.285], [9.831, 1.125, 9.583], [7.131, 2.637, 7.886], [1.788, 3.089, 7.409], [7.555, 7.441, 15.301], [5.706, 2.26, 7.119], [6.842, 6.506, 5.987], [6.528, 5.692, 13.044], [2.875, 8.379, 10.579], [8.835, 2.476, 11.515], [4.042, 7.644, 11.405], [5.442, 7.532, 10.618], [-0.314, 9.458, 16.046], [1.435, 10.425, 10.308], [3.999, 0.603, 13.78], [3.94, 0.276, 9.43], [3.085, 4.065, 14.182], [9.934, 5.07, 10.991], [1.808, 2.898, 5.771], [3.081, 8.616, 6.631], [9.745, 9.514, 11.397], [1.271, 9.032, 22.68], [7.748, 2.624, 18.295], [4.771, 9.03, 22.676], [5.749, 1.482, 16.333], [9.794, 2.39, 18.794], [-0.453, 4.059, 17.63], [3.022, 2.632, 22.242], [1.197, 2.796, 19.223], [3.136, 6.405, 18.492], [6.27, 9.756, 13.882], [0.158, 6.125, 16.482], [3.024, 4.102, 20.851], [6.523, 4.101, 20.86], [6.055, 5.737, 14.992], [1.28, 6.589, 22.624], [1.28, 5.719, 19.127], [-0.48, 4.105, 20.863], [6.52, 2.628, 22.246], [8.396, 0.144, 19.032], [4.796, 0.043, 19.045], [8.27, 6.588, 22.631], [3.196, 9.504, 18.093], [-0.481, 9.861, 17.987], [6.777, 4.701, 16.502], [2.923, 1.251, 17.436], [4.354, 7.992, 18.676], [1.274, 3.781, 22.672], [6.525, 1.376, 20.66], [3.072, 2.719, 18.75], [3.029, 6.63, 20.666], [-0.487, 1.379, 20.665], [2.741, 4.389, 17.474], [4.774, 5.219, 21.148], [-0.482, 9.35, 20.866], [6.524, 6.628, 20.669], [4.918, 7.187, 15.596], [3.02, 9.35, 20.859], [8.269, 3.779, 22.68], [6.476, 4.228, 18.401], [1.031, 4.222, 16.282], [3.022, 7.881, 22.253], [-0.559, 6.021, 18.476], [-0.479, 7.884, 22.26], [8.271, 5.22, 21.156], [1.28, 10.011, 18.954], [4.772, 1.336, 22.612], [6.521, 7.88, 22.256], [3.02, 1.375, 20.66], [5.158, 2.703, 18.651], [6.523, 9.348, 20.862], [4.772, 6.586, 22.626], [6.437, 0.941, 18.266], [-0.481, 2.632, 22.25], [6.798, 9.657, 17.233], [4.772, 10.464, 21.143], [-0.477, 6.631, 20.674], [8.269, 9.032, 22.684], [1.269, 10.468, 21.149], [4.768, 3.778, 22.673], [5.945, 8.923, 15.676], [2.21, 7.833, 17.414], [9.243, 7.831, 17.918], [8.16, 5.279, 19.07], [1.269, 1.34, 22.617], [8.269, 10.468, 21.15], [3.951, 1.259, 15.677], [1.274, 5.221, 21.15], [4.041, 9.735, 16.177], [8.267, 1.337, 22.623], [2.014, 5.292, 14.568], [4.831, 5.299, 19.02], [3.557, 6.101, 11.653], [4.311, 8.676, 12.642], [8.365, 8.185, 12.605], [10.195, 1.654, 11.965], [8.333, 2.88, 15.851], [0.117, 5.446, 13.561], [0.671, 7.892, 11.086], [4.576, 4.449, 14.604], [2.596, 7.714, 15.165], [6.628, 8.021, 18.887], [5.092, 0.156, 7.651], [9.508, 7.673, 15.777], [-0.091, 7.352, 14.004], [-0.355, 1.259, 17.311], [-0.346, 3.962, 14.751]]}, "run_times": ["melt and quench of 2 cells with the learned potential PET-MAD, 64 runs (159 atoms): 3,221 to 5,228 s each on 4 vCPUs (AMD EPYC, Intel Xeon).", "r²SCAN relaxation, 124 runs (159 atoms): 97 to 925 s each on 16 vCPUs (AMD EPYC, Intel Xeon).", "HSE06 single point, 4 runs (159 atoms): 355 to 766 s each on 16 vCPUs (AMD EPYC, Intel Xeon)."]}